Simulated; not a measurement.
{"step": "SiHCl3* → SiCl3* + H*", "covered_by": "N(CH3)2*, 5 in the cell, or 4.0 a nm²", "face": "tetragonal MoSi₂(112)", "about": "Part of a network of reactions for the thermal atomic layer deposition of MoSi2 on itself. The slab was cut from the crystal at rev-vdW-DF2's lattice (a = 3.215, c = 7.867 Å), and is 8.3 Å thick, with its lowest 57% of atoms held and Si outermost. In rev-vdW-DF2 it had the lowest surface energy of 19 endings of 9 low-index faces that aren't polar, each in its smallest cell, at chemical potentials midway between those of the film's equilibria with its two neighbouring solids. In rev-vdW-DF2's tests of this slab with Cl, CO and an adatom, a finer k-mesh than the energies' moved an energy of adsorption by up to 0.02 eV (1.8%), a wider cell (where the site was the same) by 0.03 eV (2.3%), and more held layers by 0.09 eV (7.4%), where the percentages are of those energies' mean size. Its outer atoms shift off their symmetric places, in patterns that lie within 0.02 eV a cell of one another. The film is taken to be this form of the crystal, though it may grow in another, or be amorphous.", "method": "Plane-wave PAW DFT in our DFT code. rev-vdW-DF2 made the structures and vibrations, from starts that learned potentials proposed, and r²SCAN+rVV10, optB88-vdW and RPBE are single points on those structures. optB88-vdW is close kin to rev-vdW-DF2, so their agreement shows little. RPBE has no dispersion, so it binds large fragments too weakly, to the slab and to each other. A star marks what is adsorbed. Energies are electronic, with no zero-point energy unless they say so. PET-MAD ran with D3 dispersion. The slab is Mo24Si60, with its lowest 48 atoms held, in a cell of 1.24 nm² by 27.5 Å, with a dipole correction. Its k-mesh is 2×2 shifted for structures and 3×3 for energies, which are extrapolated from a Gaussian smearing of 0.2 eV. Each energy had a search for lower electronic states. rev-vdW-DF2's also tested for a magnet, and the other methods have spin only where it found one. In a bond or a structure the slab's atoms are marked (s) and the layer's (l), and z is from the slab's highest atom under the layer alone. Atoms count as bonded within 1.22 times the sum of their covalent radii plus 0.1 Å, and hollows of different stacking aren't told apart. Wavenumbers are with the slab held still, so by the reduced mass the stretch of a bond to one of its atoms is too low, by up to about half where that atom is much the lighter. The layer is held still too, so the stretch of a heavy atom's bond to one of its light atoms can be several times too low. The layer's copies are spectators, and whatever the equation names is added to them. Every structure has that same count, which stay whole on the slab but are arranged anew, and its energy is taken against the layer alone, as its own search arranged it, which needn't be the lowest way. What is added can squeeze the spectators into the rest of a small cell, which can cost more than on a wide face at this coverage. Only a metal atom that is added, bare or in a complex, may bond to spectators, and not if one of its ligands is their like. Any other bond to one counts as another species, and so as another step. Whether such a layer would form, or last at a process's temperature, isn't tested here. Each reactant and product is at its lowest found, in a cell of its own with the whole layer. But SiHCl3* was sought by landing the free molecule, so a lower form may lie behind a barrier. A path may pass through such a form, and the values still count from the given one.", "the_layer_alone_in_rev-vdW-DF2": {"copies_by_their_bonds": {"N to 1 Si": 5}}, "search": "The learned potential PET-MAD began 18 scans and 40 guesses with the bonds half made, tried tops in 112 further arrangements of the spectators, and refined the lowest. DFT tried 2 of its lowest paths, and a lower one may exist. Moves between sites, of the spectators too, are taken to be faster than the step.", "known_errors": ["Against 15 barriers of small molecules on Ru, Rh, Ir and NiAl, derived from measurements (three are those of functionals that match molecular beams, one of them RPBE), the mean absolute error was 0.41 eV (46% of the mean size) in rev-vdW-DF2, 0.50 (55%) in r²SCAN+rVV10, 0.35 (39%) in optB88-vdW and 0.16 (18%) in RPBE. On average rev-vdW-DF2 put the 7 from the gas 0.56 eV (77%) too low, the 5 splittings on the surface 0.29 eV (31%) too low and the 3 recombinations 0.28 eV (22%) too high. In rev-vdW-DF2, 29 differences between them of over 0.2 eV (0.87 on average) were 58% off, and 86% had the right sign. So rev-vdW-DF2 missed our pass mark (0.2 eV and 25%, with differences under 50% off and 85% right in sign). RPBE met it. Trends between faces are barely tested. No measured case had a halogen, a precursor or a large ligand, or was on Mo or a silicide.", "That check is of clean faces. Among spectators only two values were checked, water's binding among O on Ru and CO's barrier to burning among O on Rh (with 0.44 of a layer, against the measured 0.5), and the mean absolute error was 0.18 eV (20% of the mean size) in rev-vdW-DF2, 0.33 (37%) in r²SCAN+rVV10, 0.18 (21%) in optB88-vdW and 0.27 (30%) in RPBE. These are too few for a pass.", "A lower arrangement may exist. A fragment that is no step's reactant has seldom had such a start.", "Of 161 random states and tops on covered faces, a search twice as long from another seed found one lower by over 0.1 eV for 29 (18%), by 1.12 eV at most, and only a higher one for 25. It found one for 1 of the 2 that had none.", "In 14 random cases with no spin in the narrower cells, VASP's r²SCAN+rVV10 gave the saddles' heights over their two ends within 0.008 eV of this program's on average (1.0% of their mean size), and 0.04 eV at worst."], "outcome": "The top is a saddle that was converged on DFT's forces, with a negative curvature along its mode. DFT relaxations from its two sides gave the structures before and after it. Those could stop at 0.05 eV/Å, so either may be a shelf and no true minimum.", "top_above_the_reactants_eV": {"covered": {"rev-vdW-DF2": 0.99, "r²SCAN+rVV10": 1.15, "optB88-vdW": 0.95, "RPBE": 1.45, "range": "0.50 eV, 44% of their mean size (0.20 eV without RPBE)"}, "clean": {"rev-vdW-DF2": 0.5, "r²SCAN+rVV10": 0.59, "optB88-vdW": 0.55, "RPBE": 0.67}}, "top_above_the_free_molecule_eV": {"covered": {"rev-vdW-DF2": 0.67, "r²SCAN+rVV10": 0.81, "optB88-vdW": 0.51, "RPBE": 1.65, "range": "1.14 eV, 125% of their mean size (0.30 eV without RPBE)", "signs": "agree"}, "clean": {"rev-vdW-DF2": 0.1, "r²SCAN+rVV10": 0.18, "optB88-vdW": 0.05, "RPBE": 0.9}}, "rates": {"about": "By transition-state theory, at kT/h over the highest in free energy of the top and the two sides, with no tunnelling, diffusion or count of equivalent paths. Where two fragments meet, a constant is per site, and is to be multiplied by both coverages. The adsorbate's atoms vibrate harmonically on a rigid slab, with imaginary modes and those under 50 cm⁻¹ raised to that, which understates the entropy of what is loosely bound. They leave out the layer's own vibrations and the entropy of its arrangements. The products apart have no energy here, so no rise to them is counted.", "°C": [200, 300, 400], "forward": {"rev-vdW-DF2_zero_point_change_to_the_top_eV": -0.13, "rev-vdW-DF2_prefactor_over_the_top_at_300_°C_per_s": "1.2e+12", "log10_rate_constant_per_s": {"rev-vdW-DF2": [2.9, 4.5, 5.7], "r²SCAN+rVV10": [1.1, 3.1, 4.5], "optB88-vdW": [3.2, 4.8, 6.0], "RPBE": [-2.1, 0.4, 2.2], "range": [5.3, 4.4, 3.8], "range_without_RPBE": [2.1, 1.7, 1.5]}}, "from_the_gas": {"about": "Of an ideal gas that is trapped at every collision, and then either leaves or takes this step, on 15 sites a nm². It assumes a free way to where the path begins, which may be a ready hole in the layer, so the real chance may be orders of magnitude lower.", "collisions_per_site_and_s_at_10_Pa": [6900.0, 6300.0, 5800.0], "log10_chance_per_collision_if_the_way_in_is_free": {"rev-vdW-DF2": [-10.4, -9.1, -8.2], "r²SCAN+rVV10": [-11.8, -10.3, -9.2], "optB88-vdW": [-8.6, -7.6, -6.9], "RPBE": [-20.8, -17.7, -15.5], "range": [12.2, 10.1, 8.6], "range_without_RPBE": [3.2, 2.7, 2.3]}}}, "in_rev-vdW-DF2": {"apart": {"SiHCl3*": "it lies clear of the slab", "H*": "H to 1 Si"}, "along_the_path": {"before": {"eV_against_the_top_on_the_structures_mesh": -1.0, "parting_Si2–H3_Å": 1.48, "bonded": "it lies clear of the slab"}, "top": {"eV_against_the_top_on_the_structures_mesh": 0.0, "parting_Si2–H3_Å": 2.2, "bonded": "H to 1 Si"}, "after": {"eV_against_the_top_on_the_structures_mesh": -0.04, "parting_Si2–H3_Å": 2.81, "bonded": "H to 1 Si"}}, "at_the_top": {"bonds_to_the_slab_Å": {"H3–Si(s)": [1.67]}, "own_bonds_Å": {"Cl1–Si2": 2.13, "Si2–Cl4": 2.11, "Si2–Cl5": 2.13}, "bader_charge_e": -0.73, "bader_charges_e": {"Cl1": -0.73, "Si2": 1.85, "H3": -0.41, "Cl4": -0.73, "Cl5": -0.72}, "work_function_eV": {"the_layer_alone": 3.76, "with_it": 4.95}, "wavenumbers_cm-1": "79i 21 51 66 68 76 157 165 210 391 453 465 559 702 792", "to_the_nearest_spectators_Å": ["Si2–H(l) 2.42", "Cl1–H(l) 2.70", "Si2–H(l) 2.80"], "structure_Å": "Cl1 0.00 0.00 4.54; Si2 -1.99 -0.23 3.83; H3 -2.26 0.05 1.67; Cl4 -3.03 1.32 4.81; Cl5 -2.65 -1.95 4.89; Si(s) -2.38 0.15 0.00; H(l) -0.93 -1.95 2.50; H(l) 0.03 2.40 3.32; H(l) -3.89 -1.64 2.32"}}, "notes": ["In RPBE the reactant lies above the free molecule at this structure, so barriers and rates from that state mean little there."], "doubts": ["Some of these results are doubtful; see the notes after them."], "notes_on_the_results": {"doubts": ["Past the top one product has yet to bond to the surface. DFT didn't follow the rest of the way, so the barrier may be too low."]}, "run_times": ["a search for a fragment's layers with the learned potential PET-MAD (165 atoms): 3,953 s on 16 vCPUs (AMD EPYC).", "anneals by molecular dynamics, and relaxations with a learned potential, and not DFT (129 atoms): 100 s on one shared H100.", "relaxations with a learned potential, and not DFT (129 atoms): 2 s on one shared H100.", "rev-vdW-DF2 relaxation of a slab in our DFT code, 5 runs (129 atoms): 160 to 279 s each on 16 vCPUs (AMD EPYC).", "rev-vdW-DF2 single point on a slab in our DFT code, with a search for lower electronic states, 4 runs (129 to 134 atoms): 46 to 996 s each on 16 vCPUs (AMD EPYC, Intel Xeon).", "a search for a fragment's poses with the learned potential PET-MAD (89 atoms): 430 s on 16 vCPUs (AMD EPYC).", "a search for a step's saddles with the learned potential PET-MAD, 2 runs (89 to 134 atoms): 1,143 to 4,039 s each on 16 vCPUs (AMD EPYC, Intel Xeon).", "a search for a fragment's poses among spectators with the learned potential PET-MAD (134 atoms): 528 s on 16 vCPUs (AMD EPYC).", "rev-vdW-DF2 search for a saddle and its ends in our DFT code, with the learned potential PET-MAD choosing the steps (134 atoms): 918 s on 16 vCPUs (AMD EPYC).", "r²SCAN+rVV10 single point on a slab in our DFT code, with a search for lower electronic states, 2 runs (129 to 134 atoms): 141 to 167 s each on 16 vCPUs (AMD EPYC).", "optB88-vdW single point on a slab in our DFT code, with a search for lower electronic states, 2 runs (129 to 134 atoms): 47 to 152 s each on 16 vCPUs (AMD EPYC, Intel Xeon).", "RPBE single point on a slab in our DFT code, with a search for lower electronic states, 2 runs (129 to 134 atoms): 48 to 55 s each on 16 vCPUs (AMD EPYC, Intel Xeon).", "rev-vdW-DF2 force constants of an adsorbate by finite differences in our DFT code (134 atoms): 622 s on 16 vCPUs (AMD EPYC)."]}